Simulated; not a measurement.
{"formula": "UNTe", "space_group": "P4/nmm", "property": "magnetic ground state among collinear orders", "method": {"name": "r²SCAN", "program": "dft", "known_error": "On compounds of Ce, Yb and the actinides in our tests, it told rightly whether a magnet has a net moment or is an antiferromagnet in 29 of 41, and gave moments to 30 of 43 that have no magnetic order."}, "notes": ["The moments are spins alone, and a site's is that within a sphere whose radius is about 0.4 of its atom's shortest bond.", "The values with spin–orbit coupling rest on a further run, with no atom moved and the spins started along c. All the others leave it out.", "The polarisation is averaged over about 0.1 eV.", "A partly filled 5f shell has several states in r²SCAN, and a calculation can end in one that is up to 0.1 eV per atom above the lowest, with another gap and another ranking of the magnetic orders. In our tests, r²SCAN's volumes for metals with moments on uranium ran from 4% too small to 7% too large. In our tests against measurement, r²SCAN bound U₂N₃ too strongly, by 0.12 to 0.15 eV per atom, though it had UN's formation energy right.", "The moments on uranium are the spins alone, without the orbital moment, which opposes the spin and is usually as large or larger. The real moments on uranium, and their order, may be quite different, and in many such metals they vanish.", "r²SCAN can give a metal moments that are too large, or that the real one lacks, and can choose the wrong order."], "caution": "Some of these results are doubtful; see the notes after them.", "values": {"magnetic_order": "ferromagnetic", "kind_of_order_is_decided_in_this_method": false, "net_moment_μB_per_formula_unit": 1.0, "magnetisation_T": 0.18, "site_moments_μB": {"U": 1.13, "N": -0.14, "Te": -0.23}, "spin_polarisation_at_fermi_level_percent": 98, "with_spin_orbit": {"sizes_of_spin_moments_μB": {"U": 0.96, "Te": 0.17}, "net_spin_moment_μB_per_formula_unit": 0.89}, "without_it_on_the_same_k_points": {"sizes_of_spin_moments_μB": {"U": 1.14, "Te": 0.22}, "net_spin_moment_μB_per_formula_unit": 1.01}, "list_of_orders": [{"order": "parallel spins", "energy_meV_per_magnetic_atom": 0}, {"order": "spins opposed in none of the U–U pairs at 3.58 Å, none at 3.61 Å and all at 7.00 Å", "energy_meV_per_magnetic_atom": 2.2}, {"order": "spins opposed in none of the U–U pairs at 3.58 Å, all at 3.61 Å and half at 7.00 Å", "energy_meV_per_magnetic_atom": 87}, {"order": "spins opposed in all of the U–U pairs at 3.58 Å, all at 3.61 Å and none at 7.00 Å", "energy_meV_per_magnetic_atom": 93}]}, "structure": {"origin_choice": 2, "cell": {"a": 3.867, "c": 8.783}, "sites": [["U", "2c", 0.25, 0.25, 0.1329], ["N", "2a", 0.75, 0.25, 0], ["Te", "2c", 0.25, 0.25, 0.6691]], "relaxed_in": "r²SCAN", "starting_structure": "a measured one from the Crystallography Open Database"}, "ground_state": {"method": "r²SCAN", "program": "dft", "energy_above_hull_meV_per_atom": 0}, "notes_on_the_results": {"notes": ["By their coarse meshes of k-points, the list's energies can be several meV off.", "Its volume ends 14% larger and its cell's c ends 17% longer than in the measured structure from which it began, which is beyond the usual error.", "The magnetic order is undecided, since the lowest states are too close to rank with confidence. One of them has opposed spins and no net moment, and the values are for another.", "This is the lowest state found from 19 collinear starts. The list's distances and energies, per U, are from rougher runs with fewer k-points, on one structure close to the final one. With the two compared states relaxed and with the full k-points, the best other state lies 2.6 meV per U higher. The list leaves out further states, from +97 up.", "Parallel spins gain 13.5 meV per U on leaving the crystal's symmetry, under which the electrons share a degenerate level's orbitals equally. That comes from filling some of those orbitals rather than others, together with the distortion, and mostly from the filling if the atoms hardly move.", "Spin–orbit coupling, which the search of orders leaves out, splits an f shell's levels by itself, so the real crystal may gain nothing by distorting.", "A distortion to a lower symmetry strains the crystal by up to 0.5%, which is averaged out in the structure that is given.", "The minority spin has a gap of 0.62 eV, with the Fermi level within 0.05 eV of its lower edge. DFT can miss strong correlation in the 5f bands of uranium, so the real states at the Fermi level may be quite different.", "Spin–orbit coupling takes the ground state's density of states at the Fermi level from 0.55 to 0.68 per eV per atom."]}}